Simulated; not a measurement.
{"formula": "CuAlCl4", "space_group": "P-42c", "property": "point defect", "of": {"defect": "Mg on Cu's site"}, "method": {"name": "r²SCAN supercell at one k-point, searched from several starting structures in PBEsol, corrected for its size, and set against HSE06's band edges", "program": "VASP 6.6.1, with our DFT code for the band edges and the permittivity, and pydefect 0.10.1 for the correction"}, "notes": ["Charges from +1 to −1 were calculated, in a supercell of 48 atoms whose images lie 10.9 Å apart. There, at one mean-value k-point, away from Γ, VASP relaxed twelve defect structures with PBEsol, and then, with r²SCAN, the best at each charge that the defect held. A relaxation stops, often at its first step in the second functional, once it is predicted to gain under 4 meV more in the first or 8 meV in the second, and that gain is counted. One that runs out of steps may have up to 50 meV left. The size correction (after Kumagai and Oba) uses a static permittivity of 4.1 to 5.4 by axis.", "This Mg has its usual valence at a charge of +1, so at −1 the last electrons may be trapped on the host's atoms beside it, or lie in its own 3s shell. Only the nearest neighbours are listed, so longer bonds may be left out. HSE06 often makes so wide a gap too narrow, by a few tenths of an eV or, in the widest, by over 2 eV, so levels may lie further from one edge or both than is given, and one just inside the true gap may be missed. The edges' error also passes into the formation energies of charged states, and of those with a shallow or localised carrier.", "The remaining notes are on the crystal's structure and ground state.", "r²SCAN puts Cu's and Ag's filled d levels too high, so such a compound's gap is typically 1 to 2 eV too narrow, and can close."], "structure": {"cell": {"a": 5.432, "c": 10.016}, "sites": [["Cu", "2e", 0, 0, 0], ["Al", "2b", 0.5, 0, 0.25], ["Cl", "8n", 0.2329, 0.2711, 0.6278]], "relaxed_in": "r²SCAN", "starting_structure": "a calculated one from the Materials Project"}, "values": {"host_band_gap_eV": 4.49, "stable_charges": [1, -1], "transition_levels": [{"charges": "+1/-1", "above_valence_band_eV": 3.24, "below_conduction_band_eV": 1.25}], "formation_energy_with_fermi_level_at_valence_band_top_eV": {"+1": -0.07, "0": 3.57, "-1": 6.41}, "formation_energy_with_fermi_level_in_mid_gap_eV": 2.18, "growth_for_these_energies": {"favours_the_defect": "most", "chemical_potentials_from_elements_at_0_K_eV": {"Mg": -3.96, "Cu": 0.0}, "in_equilibrium_with": ["elemental Cu", "solid AlCl₃ from the Materials Project", "solid MgCl₂ from the Materials Project"]}, "capture_of_a_carrier": {"charge_before": -1, "captures": "hole", "zero_phonon_line_eV": 2.84, "relaxation_energy_eV": 1.03, "mean_phonon_energy_meV": 32, "huang_rhys_factor": 31.9, "classical_barrier_to_nonradiative_capture_eV": 0.79, "emission_peak_if_radiative_eV": 1.81, "emission_width_at_300_K_eV": 0.58}}, "ground_state": {"method": "r²SCAN", "program": "our DFT code", "energy_above_hull_meV_per_atom": 0, "magnetic_order": "none"}, "notes_on_the_results": {"notes": ["Aligned by the mean electrostatic potential, HSE06's valence-band top lies 1.21 eV below r²SCAN's, and its conduction-band bottom 0.23 eV above r²SCAN's, whose gap is 3.05 eV with the supercell's settings. Unless it is said below, a deep level stays put while those edges move, so its depth changes by that edge's shift.", "The level (+1/−1) takes more than one electron at once (negative U), and there the charge 0 lies 0.40 eV higher.", "At a charge of +1, it has 4 Cl at 2.35 Å, where Cu had 4 Cl at 2.33 Å. At a charge of −1, it has 4 Cl at 2.37 to 2.62 Å and 1 Al at 2.65 Å, where Cu had 4 Cl at 2.33 Å, and lies 0.8 Å off the site, and one Cu atom has moved 1.3 Å towards the defect's site.", "At a charge of −1 the defect can capture a hole from the valence-band top, which frees 2.84 eV. The atoms then move, by 6.1 amu^½ Å in mass-weighted distance, and give 1.03 eV to phonons, so the emission peaks at 1.81 eV. Of that relaxation, 0.20 eV is the correction for the cell's size, mostly for the ions' polarisation beyond it. The motion and its forces are only those within the cell. By the forces that set off that motion, the phonons' mean energy is 32 meV, and so the Huang–Rhys factor is 32. That makes the band 0.43 eV wide at half its height in the cold, and 0.58 eV at 300 K. The two states' parabolas cross 0.79 eV up, which is the classical barrier to capture without light. Any error in HSE06's gap passes into these energies. This capture is at the level (0/−1), 2.84 eV above the valence-band top and 1.65 eV below the conduction-band bottom. That isn't among the levels above, since the state at a charge of 0 misses being stable by 0.40 eV where it comes nearest. In that state, with one unpaired electron and 51% of the atoms' spin on one Al and one Cl, it has 4 Cl at 2.34 to 2.48 Å, where Cu had 4 Cl at 2.33 Å, and lies 0.5 Å off the site, and one Cu atom has moved 1.5 Å towards the defect's site. Stiff modes rule the phonons' mean energy, so the Huang–Rhys factor is a lower bound. The hole is taken from its band's edge, though by this method it first traps itself in this crystal, by 0.26 eV, which would lower the zero-phonon line by as much. In our tests in GaN, this method's emission peaks were 0.15 to 0.9 eV too low.", "Cl₂ is taken as no richer than at 1000 K and 1 bar, and all else is at 0 K. With the Fermi level less than 0.07 eV above the valence-band top its energy is below zero, so it would form until it had pushed the Fermi level back."], "on_the_method": {"known_error": "Twenty donors' levels were 0.15 eV from measured ones on average, but the seven deeper than 0.1 eV were 0.4 off and the worst 1.4; formation energies were 0.5 eV off for Schottky and Frenkel pairs, nearly all in halides, and a like calculation of neutral oxygen vacancies was 0.8 eV off."}}, "run_times": {"this_property": ["Our DFT code, r²SCAN single point (12 atoms, 36 k-points): 6 s on 4 vCPUs (Intel Xeon 6975P-C).", "Our DFT code, HSE06 single point with band energies (12 atoms, 18 k-points, bands at 1 k-point): 29 s on 16 vCPUs (AMD EPYC).", "Our DFT code, r²SCAN single point with band energies (12 atoms, 64 k-points, bands at 4 k-points): 13 s on 4 vCPUs (AMD EPYC).", "Our DFT code, r²SCAN DFPT Γ-point phonons, permittivity and Born charges with their ground state (12 atoms, 36 k-points, further k-points of its own for the field's response): 62 s on 4 vCPUs (Intel Xeon 6975P-C).", "pydefect, finite-size charge corrections, 12 runs: 2 to 3 s each on 4 vCPUs, summing to 28 s.", "Its runs, timed or not, include those on the perfect crystal, and any on an element, but not those behind its hull of competing phases."]}}